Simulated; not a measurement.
{"formula": "La4NbN5", "space_group": "I4", "property": "relaxed structure and formation energy", "method": {"name": "r²SCAN", "program": "dft", "known_error": "On compounds other than oxides and halides in our tests, it missed measured formation enthalpies by 0.06 eV per atom and volumes by 1.6% on average. Its competing phases and elements may have used any of our builds. Put on one zero, their energies agreed within 0.13 meV per atom in nine of ten, but about one magnetic run in fifty ended in another state."}, "notes": ["A learned potential took the relaxation's first steps, and DFT finished it. No distortion of lower symmetry was looked for, except any that an order of spins or orbitals brings, so the crystal may be unstable against one.", "The hull is built from a list of measured and predicted phases of these elements, in the same method. Most of those were relaxed by a learned potential and then loosely by DFT, which in a few left the potential's cell as it was.", "In our tests the cohesive energies of 22 transition metals missed by 0.4 eV per atom on average, and a compound carries its elements' errors in proportion.", "The states at the Fermi level are averaged over about 0.1 eV.", "A label such as N1 counts that element's sites, in the structure's order.", "The formation energy is relative to double hcp La, bcc Nb and N₂ molecules.", "Our list of phases has no other structure of this formula, so none was compared."], "values": {"formation_energy_eV_per_atom": -1.465, "energy_above_hull_meV_per_atom": 38, "cohesive_energy_eV_per_atom": 6.08, "band_gap_eV": 0.0, "states_at_fermi_level_per_eV_per_atom": 0.33, "unenhanced_sommerfeld_coefficient_mJ_per_K2_per_mol_of_atoms": 0.78, "density_g_per_cm3": 7.07, "volume_Å3_per_atom": 16.87, "magnetic_order": "none", "dimensions_of_bonding": 3, "is_polar": true, "nearest_neighbours_Å": {"Nb–N": 1.89, "La–N": 2.47}, "neighbours": {"La": "6 N at 2.47 to 2.92 Å, 2 Nb at 3.49 and 3.50 Å and 9 La at 3.56 to 3.66 Å [LaN₆ octahedron, uneven bonds, angles 71 to 99°]", "Nb": "5 N (1 at 1.89 and 4 at 2.19 Å) and 8 La (4 at 3.49 and 4 at 3.50 Å)", "N1": "1 Nb at 1.89 Å and 4 La at 2.62 Å", "N2": "1 Nb at 2.19 Å and 5 La at 2.47 to 2.92 Å"}, "lowest_mixture_of_other_formulas": [{"formula": "LaN", "space_group": "I4mm", "share_of_atoms": 0.65, "formation_energy_eV_per_atom": -1.531, "structure_is_from": "our own calculations"}, {"formula": "La3Nb2N6", "space_group": "I4/mmm", "share_of_atoms": 0.275, "formation_energy_eV_per_atom": -1.561, "structure_is_from": "the Materials Project"}, {"formula": "Nb2N", "space_group": "P-31m", "share_of_atoms": 0.075, "formation_energy_eV_per_atom": -1.052, "structure_is_from": "the Materials Project"}], "energy_above_that_mixture_meV_per_atom": 38}, "structure": {"cell": {"a": 7.963, "c": 5.322}, "sites": [["La", "8c", 0.1089, 0.3046, 0], ["Nb", "2a", 0, 0, 0.4411], ["N", "2a", 0, 0, 0.0857], ["N", "8c", 0.0879, 0.258, 0.4948]], "relaxed_in": "r²SCAN", "before_relaxation": {"source": "a calculated one from the Alexandria database", "space_group": "I4", "cell": {"a": 7.976, "c": 5.333}, "sites": [["La", "8c", 0.1086, 0.3038, 0], ["Nb", "2a", 0, 0, 0.4427], ["N", "2a", 0, 0, 0.0824], ["N", "8c", 0.0885, 0.2611, 0.4939]]}}, "notes_on_the_results": {"notes": ["Through its 6 N, La shares edges with 9 La and 2 Nb, and corners with 5 La (La–N–La 160 to 166°) and 2 Nb. Through its 5 N, Nb shares edges with 8 La, and corners with 8 La.", "The LaN in the mixture lies 12 meV per atom below a measured form, which is in space group Fm-3m (COD 1537959).", "No lower state came from starting with parallel or opposed spins. The first, coarse run had moments, which died in the relaxation."]}, "run_times": {"relaxation_and_ground_state": ["The learned potential PET-MAD, first guess at the structure, which DFT may not use (10 atoms): 22 s on 4 vCPUs (AMD EPYC).", "r²SCAN single point, 6 runs (10 atoms): from 9 s (256 k-points, light settings) to 31 s (640 k-points) on 4 vCPUs (AMD EPYC), summing to 2.1 min.", "r²SCAN single point, 6 runs (spin-polarised, light settings): from 13 s (10 atoms, 256 k-points) to 59 s (20 atoms, 128 k-points) on 16 vCPUs (AMD EPYC), summing to 2.9 min.", "r²SCAN relaxation, 2 runs (10 atoms, 256 k-points, spin-polarised, 6 steps): 22 to 25 s each on 16 vCPUs (AMD EPYC).", "r²SCAN single point with band energies (10 atoms, 256 k-points, bands at 191 k-points): 17 s on 16 vCPUs (AMD EPYC).", "Together these used 74 vCPU-minutes."]}}